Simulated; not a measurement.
{"formula": "AgCuCdSiTe4", "space_group": "I-4", "property": "point defect", "of": {"defect": "Te vacancy"}, "method": {"name": "HSE06 supercell at one k-point, with the atoms held where r²SCAN+rVV10 left them after a search in PBEsol, and corrected for its size", "program": "VASP 6.6.1, with our DFT code for the band gap and the permittivities, and pydefect 0.10.1 for the correction", "known_error": "Seven anion vacancies' levels were 0.5 eV from measured ones on average."}, "notes": ["Charges from +2 to −2 were calculated, in a supercell of 48 atoms whose images lie 11.5 Å apart. There, at one mean-value k-point, away from Γ, VASP relaxed 16 defect structures with PBEsol, and then, with r²SCAN+rVV10, the best at each charge that the defect held. A relaxation stops, often at its first step in the second functional, once it is predicted to gain under 4 meV more in the first or 8 meV in the second, and that gain is counted. One that runs out of steps may have up to 50 meV left. The size correction (after Kumagai and Oba) uses a static permittivity of 11.9 to 12.7 by axis.", "The remaining notes are on the crystal's structure and ground state.", "r²SCAN+rVV10 puts Cu's and Ag's filled d levels too high, so such a compound's gap is typically 0.6 to 1.1 eV too narrow, and can close.", "With spin–orbit coupling a gap in r²SCAN+rVV10 is usually too narrow, so it needn't be nearer the real one than the gap without."], "caution": "Some of these results are doubtful; see the notes after them.", "values": {"host_band_gap_eV": 1.16, "stable_charges": null, "transition_levels": [{"charges": "+1/0", "above_valence_band_eV": null, "below_conduction_band_eV": null}, {"charges": "0/-2", "above_valence_band_eV": 1.1, "below_conduction_band_eV": 0.07}]}, "structure": {"cell": {"a": 6.231, "c": 12.021}, "sites": [["Ag", "2a", 0, 0, 0], ["Cu", "2b", 0, 0, 0.5], ["Cd", "2c", 0, 0.5, 0.25], ["Si", "2d", 0, 0.5, 0.75], ["Te", "8g", 0.2151, 0.2581, 0.6214]], "relaxed_in": "r²SCAN+rVV10", "starting_structure": "a calculated one from the Open Quantum Materials Database"}, "ground_state": {"method": "r²SCAN+rVV10", "program": "our DFT code", "energy_above_hull_meV_per_atom": 12, "magnetic_order": "none"}, "notes_on_the_results": {"notes": ["VASP then ran HSE06 on four of the defect's structures and on the perfect cell, with the atoms held. Those are the states that were stable in r²SCAN or might become so, and the hybrid hasn't tested any other charge. The valence-band top is the perfect cell's highest level, moved by r²SCAN's step from its k-point to the true top, and the gap of 1.2 eV is HSE06's by our DFT code. These values leave out spin–orbit coupling, which narrows the ground state's gap by 0.18 eV.", "A carrier is widely spread in the hybrid. In so small a cell its exchange with itself and the size correction then make its level too deep, so that isn't settled.", "As the Fermi level rises through the gap, the defect's charge seems to go from +1 to 0, then −2. (+1/0) isn't settled, and came out 0.09 eV above the valence-band top and 1.07 eV below the conduction-band bottom. (0/−2) lies 1.10 eV above the valence-band top and 0.07 eV below the conduction-band bottom. It takes more than one electron at once, but there the charge −1 lies 0.06 eV higher, so near that a negative U isn't shown.", "Counting from the valence-band top, the study from r²SCAN+rVV10's energies, in the same gap, has (0/−1) at 0.91 eV; (−1/−2) at 1.07 eV.", "At a charge of +1, with one unpaired electron and 56% of the atoms' spin on one Si and three Te, its nearest Si (at first 2.54 Å away) moves about 0.2 Å inwards, its nearest Cu (at first 2.55 Å away) moves about 0.55 Å outwards, its nearest Ag (at first 2.75 Å away) moves about 0.55 Å outwards, and its nearest Cd (at first 2.85 Å away) moves about 0.7 Å outwards. At a charge of 0, one Ag atom nearby moves 1.5 Å towards the site, and then has 1 Si at 2.56 Å, 1 Cd at 2.92 Å and 1 Te at 3.07 Å. At a charge of −2, one Ag atom nearby moves 2.5 Å, into the empty site, and then has 1 Si at 2.40 Å, 1 Cu at 2.61 Å and 1 Cd at 2.66 Å.", "At a charge of +1 a carrier has a wide orbital, which in so small a cell gains up to 0.09 eV too much by exchange with itself, so it may be bound that much less.", "That near the conduction-band bottom, and at so high a charge, (0/−2) may not lie in the gap at all, given the error of the correction for the cell's size.", "At a charge of −2 it has in effect become Ag on Te's site beside a vacancy of Ag. No barrier to that change was calculated, so a plain vacancy may persist, with other levels. Only the nearest neighbours are listed, so longer bonds may be left out."]}, "run_times": {"this_property": ["Our DFT code, r²SCAN single point, 2 runs (8 atoms): 13 s (36 k-points) and 16 s (200 k-points) on 4 vCPUs.", "Our DFT code, r²SCAN single point with band energies, 3 runs (8 atoms): from 21 s (5×5×5 k-mesh, bands at 3 k-points) to 62 s (5×5×5 k-mesh, bands at 87 k-points) on 4 vCPUs (Intel Xeon), summing to 1.8 min.", "Our DFT code, HSE06 single point with band energies (8 atoms, 75 k-points, bands at 1 k-point): 65 s on 16 vCPUs (AMD EPYC).", "Our DFT code, HSE06 single point (8 atoms, 75 k-points): 52 s on 16 vCPUs (AMD EPYC).", "Our DFT code, r²SCAN DFPT Γ-point phonons, permittivity and Born charges with their ground state (8 atoms, 200 k-points, further k-points of its own for the field's response): 1.9 min on 16 vCPUs (AMD EPYC).", "pydefect, finite-size charge corrections, 19 runs: 2 to 3 s each on 4 vCPUs (AMD EPYC), summing to 47 s.", "Its runs, timed or not, include those on the perfect crystal, and the semilocal search for the defect's structures."]}}